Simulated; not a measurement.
{"what": "The passage of one Rh atom through monolayer 1H-MoSe₂ with a vacancy of one Mo and all its six Se neighbours.", "series": ["Metals through monolayer 1H-MoSe₂ with a vacancy of one Mo and all its six Se neighbours (the metal changes)", "Rh through openings in monolayer 1H-MoSe₂ (the opening changes)"], "method": "Plane-wave PAW DFT in our DFT code, with a smooth cutoff about 450 eV, Gaussian smearing of 0.01 eV, a dipole correction and a search for lower electronic states at each minimum and top. Structures, and every value that names no other method, are from r²SCAN+rVV10 on Γ alone, at its own lattice constant. The values of HSE06+rVV10, rev-vdW-DF2, RPBE are single points at those structures, and not their own minima or saddles. HSE06's rVV10 has our DFT code's own fitted damping. RPBE has no dispersion. Each value under energies includes the change that r²SCAN+rVV10 gave on a Γ-centred 3×3 k-mesh. The periodic cell is neutral, with one guest, and the sheet free-standing, with no substrate, metal film or field. Energies are static, with no zero-point or thermal terms, and with collinear spin and no spin–orbit coupling.", "search": "The learned potential PET-MAD-S 1.6 proposed the structures: it dropped the atom on up to ten spots of each face (or of one, where they're alike) and put it at 16 random places in the sheet, all within 3.9 Å of the defect's middle, and relaxed 8 ways through, of which 3 had their minima relaxed in DFT. The minima and tops given here were then relaxed in r²SCAN+rVV10, with every atom free and the cell fixed, the tops by a climbing elastic band. The atom was also dropped into the widest channel, and straight over the potential's best landing, in r²SCAN+rVV10 itself. The path is the lowest over all those hops, which may be joined through copies by symmetry. Hops that looked far lower than the highest weren't climbed. No path was tried on which the atom stays behind in place of one of the sheet's, so a lower route may exist.", "lab_check": "The barriers are unchecked, as we found no measured one for a metal's passage through a known opening. Against related measurements, mostly on supported sheets or bulk crystals, r²SCAN+rVV10 missed two of our marks. Taking a top under the free atom's energy plus 0.3 eV as passable, it gave 4 of 5 reported outcomes (3 of them inferred with DFT's help), but not the only one that was blocked, Au at bilayer silica. For K on graphene it gave a binding 46% (0.46 eV) stronger, and a height just over 7% lower, than those on graphite, against marks of 25% and 7%. It met our marks on 6 bond lengths in graphene's holes (1.2% off on average; 4 are EXAFS fits of N-doped carbon powders) and on adatoms' sites and magnetism (5 of 6 right, but not Co's site).", "known_errors": "The search can miss a lower path or minimum. A second one, with other random starts and twice the effort, moved 5 of 58 random cases' barriers by over 0.1 eV: one down by 0.4 eV (53%), and four up by 8 to 14%. Another learned potential led DFT to a barrier over 0.1 eV lower in 2 of 27 (by 4 to 5%), and to such a deeper minimum in 1 of 28 (by 7% of its binding). Cells about twice as large moved 10 barriers by 0.05 eV on average (1.5% of their mean, but 45% of the smallest), and their binding energies by up to 7%, though the cases that depend most on the k-mesh weren't among them. In 4 cases VASP, on the same structures, differed by up to 0.02 eV in the barrier (at most 8%) and up to 0.13 eV in the binding energy (29% of that one).", "definitions": "A minimum counts if the guest has pulled none of the sheet's atoms from its place and lies within 4.7 Å of the defect's axis, or else only where no other was found. A landing is the lowest such one that an atom dropped from that side relaxed into, which can lie within the sheet, or at which the proposed paths stopped at over 2.2 Å from the middle on that side, if the way from there has the same top. A barrier is the path's top over that landing, so it leaves out the energy to get away again afterwards. The binding energy is the free atom's and the empty sheet's, less that of the deepest minimum that counts, which needn't lie on the path. A height is over the sheet's middle plane, as that lies about the atom. The solid metal is fcc Rh.", "empty_sheet": {"cell": "Mo26Se48", "unstrained_lattice_constant_A": 3.304, "faces_are_alike": true, "widest_straight_channel_radius_to_the_nuclei_A": 3.23, "cell_moment_muB": {"r²SCAN+rVV10": 4.0, "HSE06+rVV10": 4.0, "rev-vdW-DF2": 0.01, "RPBE": 4.0}, "highest_filled_and_lowest_empty_level_from_the_upper_vacuum_eV": {"r²SCAN+rVV10": [-5.34, -5.01], "HSE06+rVV10": [-5.64, -4.82]}, "about": "This is the lowest form that was found from starts near the plain cut. One whose atoms have hopped to other sites could be lower.", "largest_move_as_the_opening_relaxed_A": 0.41}, "free_atom_moment_muB": {"r²SCAN+rVV10": 3.0, "HSE06+rVV10": 3.0, "rev-vdW-DF2": 3.0, "RPBE": 3.0}, "outcome": "From above the atom relaxes as far as it does from below, so no barrier was found on the way in. What holds it back is the depth of its minimum. Another drop stopped further out, at a height of 0.4 Å and 0.2 eV higher in r²SCAN+rVV10, and the hop in from there wasn't climbed. In r²SCAN+rVV10 the opening holds the atom 3.5 eV more tightly than the perfect sheet does, not counting the sheet's own gain, so getting away costs more than passing. In its deepest minimum the guest has opened a bond of the sheet, and pushed one Se 2.6 Å from its site. That minimum still counts, as each atom keeps at least half of its bonds.", "energies": {"barrier_from_above_eV": {"r²SCAN+rVV10": 0.0}, "deepest_minimum_over_an_adatom_on_the_perfect_sheet_eV": {"HSE06+rVV10": -3.84, "rev-vdW-DF2": -4.19, "RPBE": -3.94}}, "landing_from_above": {"height_A": -0.2, "nearest_neighbours_A": {"Se": [2.38, 2.58], "Mo": [2.48, 2.52]}, "guest_hirshfeld_moment_muB": 0.6, "guest_bader_charge_e": -0.12, "sheet_bonds_opened": ["Mo–Se from 2.65 to 4.70 Å"], "largest_move_of_a_sheet_atom_A": 2.37, "cell_moment_muB": {"r²SCAN+rVV10": 3.0, "HSE06+rVV10": 3.0, "rev-vdW-DF2": 3.0, "RPBE": 3.0}, "highest_filled_and_lowest_empty_level_from_the_upper_vacuum_eV": {"r²SCAN+rVV10": [-5.26, -4.97], "HSE06+rVV10": [-5.52, -4.76]}}, "deepest_minimum": {"height_A": -0.17, "nearest_neighbours_A": {"Mo": [2.35, 2.35], "Se": [2.38]}, "guest_hirshfeld_moment_muB": 0.05, "guest_bader_charge_e": -0.41, "sheet_bonds_opened": ["Mo–Se from 2.65 to 4.80 Å", "Mo–Mo from 2.69 to 3.26 Å"], "largest_move_of_a_sheet_atom_A": 2.55, "cell_moment_muB": {"r²SCAN+rVV10": 1.0, "HSE06+rVV10": 1.0, "rev-vdW-DF2": 1.0, "RPBE": 1.0}, "highest_filled_and_lowest_empty_level_from_the_upper_vacuum_eV": {"r²SCAN+rVV10": [-5.31, -4.97], "HSE06+rVV10": [-5.6, -4.85]}}, "structures": {"about": "Cartesian positions in Å, from r²SCAN+rVV10, of the guest and of 24 of the sheet's atoms about its way.", "cell": [[14.866, 8.583, 0.0], [-14.866, 8.583, 0.0], [0.0, 0.0, 17.0]], "empty": ["Mo 4.96 -2.86 0.00", "Mo 3.23 -0.29 0.00", "Se 4.89 -0.98 1.68", "Se 4.89 -0.98 -1.68", "Se -2.96 1.71 1.56", "Se -2.96 1.71 -1.56", "Mo -1.33 2.95 0.00", "Se -1.60 4.72 1.68", "Se -1.60 4.72 -1.68", "Mo 1.36 2.97 0.00", "Se 2.98 1.72 1.58", "Se 2.98 1.72 -1.58", "Mo 0.00 5.73 0.00", "Se 1.60 4.74 1.69", "Se 1.60 4.74 -1.69", "Mo 4.81 2.80 0.00", "Mo -1.89 -2.66 0.00", "Se 0.00 -3.44 1.58", "Se 0.00 -3.44 -1.58", "Mo 1.86 -2.65 0.00", "Se 3.29 -3.75 1.69", "Se 3.29 -3.75 -1.68", "Se -4.89 -0.98 1.68", "Mo -3.22 -0.32 0.00"], "landing_from_above": ["Rh 0.99 0.64 -0.29", "Mo 4.94 -2.85 0.01", "Mo 3.27 -0.30 -0.02", "Se 4.88 -0.98 1.72", "Se 4.90 -1.00 -1.71", "Se -1.03 0.48 0.95", "Se -3.02 1.73 -1.22", "Mo -1.16 2.97 0.08", "Se -1.61 4.69 1.73", "Se -1.57 4.68 -1.66", "Mo 1.39 3.11 -0.01", "Se 3.00 1.77 1.53", "Se 2.91 1.69 -1.65", "Mo -0.01 5.79 0.02", "Se 1.59 4.82 1.74", "Se 1.59 4.84 -1.72", "Mo 4.80 2.81 -0.01", "Mo -1.98 -2.66 0.02", "Se -0.06 -3.41 1.60", "Se -0.06 -3.39 -1.57", "Mo 1.84 -2.59 0.01", "Se 3.25 -3.71 1.69", "Se 3.25 -3.71 -1.67", "Se -4.92 -0.99 1.73", "Mo -3.23 -0.51 0.08"], "deepest_minimum": ["Rh -0.97 -0.56 -0.27", "Mo 5.00 -2.87 0.04", "Mo 3.17 -0.49 0.09", "Se 4.87 -0.95 1.74", "Se 4.82 -0.97 -1.66", "Se -3.05 1.90 1.64", "Se -3.04 1.90 -1.64", "Mo -1.37 3.01 0.02", "Se -1.60 4.79 1.71", "Se -1.58 4.78 -1.67", "Mo 1.17 2.99 0.09", "Se 0.88 0.51 0.77", "Se 3.02 1.75 -1.19", "Mo 0.01 5.76 0.04", "Se 1.61 4.70 1.74", "Se 1.57 4.67 -1.66", "Mo 4.97 2.87 -0.09", "Mo -1.61 -2.81 -0.03", "Se 0.12 -3.59 1.64", "Se 0.12 -3.59 -1.64", "Mo 1.92 -2.69 0.02", "Se 3.35 -3.78 1.71", "Se 3.35 -3.76 -1.67", "Se -4.83 -0.90 1.67", "Mo -3.24 0.01 -0.03"]}, "run_times": ["relaxation with r²SCAN+rVV10 in our DFT code (3 atoms): 7 s on 8 vCPUs (AMD EPYC).", "starting structures, relaxed by the learned potential PET-MAD-S 1.6 (74 atoms): 54 s on 4 vCPUs (AMD EPYC).", "r²SCAN+rVV10 relaxations in our DFT code, with searches for lower electronic states, 29 runs (74 to 75 atoms): 773 to 2,709 s each on 16 vCPUs (AMD EPYC, Intel Xeon).", "a search for resting places and paths, by the learned potential PET-MAD-S 1.6 (75 atoms): 1,448 s on 8 vCPUs (AMD EPYC).", "single points in our DFT code, with searches for lower electronic states, by r²SCAN+rVV10, rev-vdW-DF2, RPBE, 4 runs (1 to 75 atoms): 60 to 2,584 s each on 16 vCPUs (AMD EPYC, Intel Xeon).", "HSE06+rVV10 single point in our DFT code, started from r²SCAN+rVV10's, with searches for lower electronic states, 3 runs (1 to 75 atoms): 14 to 168 s each on one H200.", "HSE06+rVV10 single point in our DFT code, started from r²SCAN+rVV10's, with searches for lower electronic states (74 atoms): 257 s on one H100.", "r²SCAN+rVV10 relaxation of the solid metal in our DFT code (1 atoms): 10 s on 8 vCPUs (AMD EPYC)."]}